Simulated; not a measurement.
{"formula": "BaRh2O6", "space_group": "P-31m", "property": "magnetic ground state among collinear orders", "method": {"name": "r²SCAN", "program": "dft", "known_error": "On oxides and halides that come out as metals without a U in our tests, it told rightly whether a magnet has a net moment or is an antiferromagnet in 25 of 44, and gave moments to 32 of 38 that have no magnetic order. Its competing phases and elements may have used one too. Put on one zero, their energies agreed within 0.13 meV per atom in nine of ten, but about one magnetic run in fifty ended in another state."}, "notes": ["The moments are spins alone, and a site's is that within a sphere whose radius is about 0.4 of its atom's shortest bond. That holds only a third to three quarters of a 4d or 5d ion's spin.", "Without a U, r²SCAN can turn an insulating oxide or halide with moments into a metal.", "r²SCAN can give a metal moments that are too large, or that the real one lacks, and can choose the wrong order."], "caution": "Some of these results are doubtful; see the notes after them.", "values": {"magnetic_order": "antiferromagnetic", "kind_of_order_is_decided_in_this_method": true, "net_moment_μB_per_formula_unit": 0.0, "site_moments_μB": {"Rh": [0.48, -0.48]}, "list_of_orders": [{"order": "the ground state's order (spins opposed in all of the Rh–Rh pairs at 3.02 Å and all at 5.63 Å)", "energy_meV_per_magnetic_atom": -5.9}, {"order": "spins opposed in 1/3 of the Rh–Rh pairs at 3.02 Å and all at 5.63 Å (0.7 μB on Rh)", "energy_meV_per_magnetic_atom": -5.1}, {"order": "spins opposed in all of the Rh–Rh pairs at 3.02 Å and none at 5.63 Å", "energy_meV_per_magnetic_atom": -5.0}, {"order": "spins opposed in 1/3 of the Rh–Rh pairs at 3.02 Å and none at 5.63 Å (0.7 μB on Rh)", "energy_meV_per_magnetic_atom": -3.5}, {"order": "parallel spins", "energy_meV_per_magnetic_atom": 0}]}, "structure": {"cell": {"a": 5.231, "c": 5.592}, "sites": [["Ba", "1a", 0, 0, 0], ["Rh", "2d", "1/3", "2/3", 0.5], ["O", "6k", 0.3961, 0, 0.3056]], "relaxed_in": "r²SCAN", "starting_structure": "a calculated one from the Alexandria database"}, "ground_state": {"method": "r²SCAN", "program": "dft", "energy_above_hull_meV_per_atom": 38}, "notes_on_the_results": {"notes": ["By their coarse meshes of k-points, the list's energies can be several meV off.", "Spins are opposed in all of the Rh–Rh pairs at 3.02 Å.", "This is the lowest state found from 13 collinear starts. The list's distances and energies, per Rh, are from rougher runs with fewer k-points, on the structure relaxed from parallel spins. With the two compared states relaxed and with the full k-points, this state lies 42 meV per Rh below parallel spins. The list leaves out further states, from +7.6 up.", "This order ends lower than in the list, after a relaxation that shifts atoms by up to 0.07 Å.", "The ground state leaves out spin–orbit coupling, which is strong on Rh, and can change or remove the moments, and with them the order and any gap."]}}